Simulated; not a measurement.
{"formula": "Sc2Ni7", "space_group": "P6_3/mmc", "property": "orbital make-up of the electronic states", "method": {"name": "r²SCAN, with Löwdin's projections of the states", "program": "our DFT code", "known_error": "In our tests on 61 crystals, our DFT code and VASP agreed within 0.05 eV on a centre and 1 point on a share nine times in ten, but another choice of orbitals often changes a share by 10 to 60% of itself, and typically moves a centre by 0.1 eV, or by 0.3 for an early metal's d and 0.7 for a metal's p."}, "notes": ["Our DFT code projects the states on free atoms' orbitals, made orthogonal by Löwdin's method, and our own script averages over energy, so counts and shares are approximate.", "A shell's centre is the mean energy of the middle 80% of its filled states, over all its element's atoms, and its marks are the means around their 10% and 90% points. Its count includes its share of the bonds, so a formally empty shell has one too.", "Energies are from the Fermi level, and states are counted down to −12 eV, or −17 for Sc 3d. A shell may have gaps between its marks, so its centre is a mean and needn't be a level. Weight in a distant band can pull a mark far out, and the centre too.", "Densities of states are of both spins, and are converged to about 5%, except beside narrow peaks and in dips. Those at the Fermi level are averaged over about 0.1 eV, so beside a steep edge they take in its tail.", "The rest of the states lies in shells that aren't named, such as most elements' outer s, or in no orbital, as between the atoms. Most metals' empty p shells aren't projected on, so their neighbours' counts and shares take in part of that weight.", "The d shell of Sc is wide enough to take in part of the neighbours' states, so its weight in the filled states and at the Fermi level can be too high."], "caution": "The crystal's structure or ground state is in some doubt; see the notes after the results.", "values": {"filled_shells": {"Sc 3d": {"electrons_per_atom": 1.9, "centre_eV": -2.48, "lower_mark_eV": -4.6, "upper_mark_eV": -0.7}, "Ni 3d": {"electrons_per_atom": 8.9, "centre_eV": -2.11, "lower_mark_eV": -3.8, "upper_mark_eV": -0.6}}, "states_at_the_fermi_level_per_eV_per_atom": 0.79, "mean_states_per_eV_per_atom_in_ranges_from_the_fermi_level": {"−1.5 to 0 eV": 1.78, "−0.3 to 0 eV": 0.83, "0 to 0.3 eV": 0.79, "0 to 1.5 eV": 0.74}, "shares_at_the_fermi_level_percent": {"Ni 3d": 73, "Sc 3d": 12, "the rest": 16}, "states_at_the_fermi_level_per_eV_per_atom_of_its_element": {"Sc 3d": 0.43, "Ni 3d": 0.74}}, "structure": {"cell": {"a": 4.747, "c": 23.529}, "sites": [["Sc", "4f", "1/3", "2/3", 0.0288], ["Sc", "4f", "1/3", "2/3", 0.1746], ["Ni", "2a", 0, 0, 0], ["Ni", "4e", 0, 0, 0.1664], ["Ni", "4f", "1/3", "2/3", 0.6665], ["Ni", "6h", 0.8334, 0.6668, 0.25], ["Ni", "12k", 0.1679, 0.3358, 0.5834]], "relaxed_in": "r²SCAN", "starting_structure": "a calculated one from the Materials Project"}, "ground_state": {"method": "r²SCAN", "program": "our DFT code", "energy_above_hull_meV_per_atom": 3, "magnetic_order": "ferromagnetic", "kind_of_order_is_decided_in_this_method": false}, "notes_on_the_results": {"notes": ["Within 1.5 eV of the Fermi level the density of states, per eV and atom and averaged over about 0.1 eV, is highest (2.75) at −1.00 eV. Within 1.5 eV of the Fermi level it is lowest (0.49) at +0.65 eV.", "The remaining notes are on the crystal's structure and ground state.", "The magnetic order is undecided, since the lowest states are too close to rank with confidence. DFT often gives a metal weak moments that the real one lacks, so this one's may not be real."]}, "run_times": {"this_property": ["Our DFT code, r²SCAN single point with density of states (36 atoms, 243 k-points, 768-point k-mesh for the density of states, spin-polarised): 5.3 min on 16 vCPUs (AMD EPYC)."]}}